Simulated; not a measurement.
{"formula": "IrPt2Zn5", "space_group": "I4/mmm", "property": "plasma frequency and Fermi velocity", "method": {"name": "r²SCAN", "program": "The DFT code and BoltzTraP2 26.3.1", "known_error": "In our tests on 28 metals, its plasma frequencies missed the measured ones by 13% in the median and were mostly too high, most of all in the magnets Fe and FeSn, at 1.7 and 2.6 times the measured."}, "notes": ["BoltzTraP2 interpolated the bands from 1183 irreducible k-points. The sums over the Fermi surface are at 300 K, without spin–orbit coupling. The plasma frequency is Drude's, unscreened. All electrons are taken to have one mean free path λ, which isn't calculated. Correlations that make electrons heavier are left out."], "caution": "The crystal's structure or ground state is in some doubt; see the notes after the results.", "structure": {"cell": {"a": 4.442, "c": 11.321}, "sites": [["Ir", "2a", 0, 0, 0], ["Pt", "4e", 0, 0, 0.2534], ["Zn", "2b", 0, 0, 0.5], ["Zn", "8g", 0, 0.5, 0.1245]], "relaxed_in": "r²SCAN", "starting_structure": "a calculated one from the Alexandria database"}, "values": {"plasma_frequency_eV": 6.54, "rms_fermi_velocity_1e5_m_per_s": 8.77, "resistivity_times_mean_free_path_1e-16_ohm_m2": 10.4, "lowest_plasma_frequency_eV": 4.84, "highest_plasma_frequency_eV": 7.25, "resistivity_times_mean_free_path_along_best_axis_1e-16_ohm_m2": 8.27, "resistivity_times_mean_free_path_along_worst_axis_1e-16_ohm_m2": 21.2}, "ground_state": {"method": "r²SCAN", "program": "dft", "energy_above_hull_meV_per_atom": 99, "magnetic_order": "none"}, "notes_on_the_results": {"notes": ["The plasma frequency is 7.25 eV in the ab plane and 4.84 along c, with a root mean square of 6.54. On their own k-mesh, these sums have 0.30 states per eV and atom at the Fermi level.", "The resistivity times λ is 8.27 × 10⁻¹⁶ Ω m² in the ab plane and 21.2 along c, with a harmonic mean of 10.4.", "The remaining notes are on the crystal's structure and ground state.", "Started from a learned potential's guess instead, DFT relaxes the crystal into another form, with space group I4/mmm and 13.95 Å³ per atom, which is 57 meV per atom lower, and which the energy above the hull doesn't count."]}, "run_times": {"this_property": ["r²SCAN single point with band energies, 2 runs (8 atoms, 400 k-points): 21 s (bands at 87 k-points) and 30 s (bands at 180 k-points) on 4 vCPUs (Intel Xeon).", "r²SCAN single point with band energies, 5 runs (8 atoms, 400 k-points): from 10 s to 25 s (both of those: bands at 320 k-points) on 16 vCPUs, summing to 90 s.", "BoltzTraP2, band interpolation and Boltzmann transport, 4 runs (8 atoms, 6 bands): from 12 s (87 irreducible k-points) to 30 s (1,183 irreducible k-points) on 4 vCPUs (Intel Xeon), summing to 81 s.", "Together these used 33 vCPU-minutes."]}}